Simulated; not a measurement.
{"formula": "BaCaAu2P2", "space_group": "P-3m1", "property": "electric field gradients and quadrupole couplings", "method": {"name": "r²SCAN", "program": "dft", "known_error": "These runs use's own PAW data, which differ from the ground state's."}, "notes": ["The gradients are for atoms at rest. Vzz is the tensor's principal value of largest size. A coupling is the size of eQVzz/h, for the isotope's tabulated quadrupole moment Q (Stone, IAEA, INDC(NDS)-0833, 2021).", "Spin–orbit coupling is left out, which can move the gradients at and beside Au. In our tests it moved some heavy elements' by next to nothing, and Bi's in Bi₂Se₃ by over half."], "caution": "Some of these results are doubtful; see the notes after them.", "structure": {"cell": {"a": 4.346, "c": 8.486}, "sites": [["Ba", "1a", 0, 0, 0], ["Ca", "1b", 0, 0, 0.5], ["Au", "2d", "1/3", "2/3", 0.2792], ["P", "2d", "1/3", "2/3", 0.7315]], "relaxed_in": "r²SCAN", "starting_structure": "a calculated one from the Open Quantum Materials Database"}, "values": {"sites": {"Ba": {"Vzz_1e21_V_per_m2": -5.33, "asymmetry": 0.0, "isotope": "137Ba", "quadrupole_coupling_size_MHz": 30.4, "highest_NQR_line_MHz": 15.2}, "Ca": {"Vzz_1e21_V_per_m2": 0.0}, "Au": {"Vzz_1e21_V_per_m2": 53.2, "asymmetry": 0.0, "Vzz_axis": "along c", "isotope": "197Au", "quadrupole_coupling_size_MHz": 704, "highest_NQR_line_MHz": 352}, "P": {"Vzz_1e21_V_per_m2": -6.68, "asymmetry": 0.0}}}, "ground_state": {"method": "r²SCAN", "program": "dft", "energy_above_hull_meV_per_atom": 0, "magnetic_order": "none"}, "notes_on_the_results": {"notes": ["By Löwdin's projections in the DFT code, Au's d orbitals hold 9.62 electrons, and dxy + dx²−y² − (dxz + dyz)/2 − dz² is −0.05, with z along the axis of Vzz. These counts move charge from anions to cations, so they compare only between sites with like neighbours, and to about 0.03 electron. A positive imbalance makes Vzz more positive, but uneven p orbitals, which aren't counted, often outweigh it.", "At Ca, Vzz is under 0.005 in size, and is counted as zero.", "The gradient at Au is less sure than the known error says. Those of linear gold(I) were 11 to 38% too small, and those of square-planar gold(III) up to 1.9 mm/s off, most of all where the measured one is near zero.", "At Ba and P, a coarser mesh of k-points may change the gradient by up to a quarter, or by 0.04 × 10²¹ V/m² where it is small."]}, "run_times": {"this_property": ["r²SCAN single point with electric field gradients (6 atoms, 3,630 k-points): 36 s on 4 vCPUs (Intel Xeon).", "r²SCAN single point with electric field gradients on a coarser k-mesh as a check (6 atoms, 1,800 k-points): 30 s on 4 vCPUs (Intel Xeon).", "r²SCAN single point (6 atoms, 882 k-points): 12 s on 4 vCPUs (AMD EPYC).", "Together these used 5.2 vCPU-minutes."]}}